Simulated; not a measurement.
{"title": "Electromigration: the electrons' wind on dissolved Fe as it jumps into a vacancy of Ta", "method": "Plane-wave PAW DFT, at 570 eV with a Fermi–Dirac smearing of 0.1 eV and no spin–orbit coupling, in a cell of 64 sites at the cold lattice. r²SCAN relaxed this named jump's ends, from shaken starts, and its path, by a nudged elastic band of five images, and searched its start and top for lower electronic states. Other routes through the crystal weren't searched here. On a spline through that band, and with no further relaxation, 19 images (half of them by symmetry) gave self-consistent Hamiltonians on 5×5×5 k-points, which the program projected on s, p and d orbitals on 2×2×2. The highest energy is that of a parabola through the top three. The wind is from our own script, and not from that program. It sets each Hamiltonian into the infinite crystal, solves for the scattered waves at the Fermi level (broadened by 0.06 eV) to all orders, fills them as a current would with one relaxation time for all, in both spins, and sums their work on the atom and its yielding neighbours. Between images it interpolates the Hamiltonians by a cubic, and takes more points of that wherever the force peaks. PBEsol and RPBE take the same path, scaled to each one's own volume of the crystal, and start from the same spin state. This is a jump in the bulk, whereas atoms in a thin line mostly move along its boundaries and faces.", "our tests": "From cells of 64 sites to ones of 108 or 125, r²SCAN's K changed by 1 to 11% for the own atoms of Al, Cu and Mo, by 9 µΩ·cm (over half of a value near zero) for Rh's, and by 40% for Ni in NiAl. From about 100 sites to twice as many, it changed by 7% for that jump and by 4% for one of Al in CuAl2. Twice as many images changed it by 2% or less for Mn in Cu and Nb in Al3Nb, by 3 and 12 µΩ·cm (17% and nearly all, of values near zero) for Ir in IrAl and Rh in RhSi, and by 6 to 48% for Co in Cu, Rh, Ir, W and Co2Si, whose electronic state seems to switch on the way. A band of 11 images changed it by at most 5% in five crooked jumps, and twice the broadening raised Mo's by 11%. On unrelaxed jumps in PBEsol, a rough second route through the program's own linear response gave the force at the top within about 15% in Cu and Al and 35% in Mo. The single relaxation time is untested, and matters most where electrons and holes nearly cancel.", "lab check": "This method missed its lab check. Against 14 firmly measured effective charges times resistivities, nearly all in noble or simple metals, the main method had the wrong sign in 1 (sodium, whose cold cell distorted), and erred by a factor of 1.7 on average, with a wrong sign counted as tenfold. Against 14 less certain ones it had the wrong sign in 4, and the factor was 3.3. In transition metals its sign was wrong in 3 of 4. Most measurements include the direct force, and laboratories differ severalfold. We found none for Ru, Mo, Rh, Ir, W or a compound.", "host": {"formula": "Ta", "structure": "bcc", "space group": "Im-3m (229)", "a, b and c in r²SCAN, Å": [3.305, 3.305, 3.305]}, "jump": {"sites": "from the Ta site to another", "length, Å": 2.86, "in units of a, b and c": [0.5, 0.5, 0.5]}, "result": {"about": "K is the current's work over the whole jump, divided by the jump's length, the charge e and the current density. It's negative where the atom is pushed along the electrons' flow, towards the anode, and K over the metal's resistivity is the wind's part of this jump's effective charge Z*. The field's direct force isn't in it. An element's measured Z* combines all the jumps that carry it through the crystal, and a solute's also has the flow of vacancies around it.", "the wind's coefficient K, in µΩ·cm, for a current along the jump": {"r²SCAN": 88, "PBEsol": 92, "RPBE": 92}, "K with the Fermi level 0.05 eV lower and higher, in r²SCAN": [85, 93], "direction": "As calculated, with the current along the jump, the wind pushes it against the electrons' flow in each method, and their range is 4% of their mean. K's real sign may be the opposite, since this method often had the wrong sign against the few, uncertain measurements in transition metals.", "the size of its mean force at 10 MA/cm², in r²SCAN, eV/µm": 0.088, "the highest energy over the start, with no current, eV": {"r²SCAN": 0.82, "PBEsol": 0.97, "RPBE": 0.77}, "rates": {"about": "The common logarithm of (kT/h) exp(−E/kT), per second, for this jump once the vacancy is there, with the highest energy as E. The prefactor is assumed, so it may be a power of ten or two off. In our tests, larger cells changed such barriers by up to 7%, or by up to about 2.5 powers of ten at 105 °C.", "105 °C": {"r²SCAN": 2.0, "PBEsol": -0.0, "RPBE": 2.6}, "400 °C": {"r²SCAN": 7.0, "PBEsol": 5.9, "RPBE": 7.4}}}, "along the path, in r²SCAN": {"the atom's progress along the jump at each image, Å": [-0.02, 0.13, 0.29, 0.45, 0.61, 0.77, 0.94, 1.11, 1.27, 1.43, 1.59, 1.76, 1.92, 2.09, 2.25, 2.41, 2.57, 2.73, 2.88], "energy at each image, eV": [0.0, 0.05, 0.17, 0.35, 0.52, 0.66, 0.76, 0.81, 0.82, 0.82, 0.82, 0.81, 0.76, 0.66, 0.52, 0.35, 0.17, 0.05, 0.0], "K in each stretch between images, µΩ·cm": [65, 76, 78, 73, 75, 91, 105, 105, 113, 114, 106, 106, 91, 74, 73, 78, 76, 65], "its nearest atoms in r²SCAN, Å": {"at the start": ["3 Ta at 2.78", "1 Ta at 2.82", "2 Ta at 2.83", "1 Ta at 2.86", "3 Ta at 3.23", "3 Ta at 3.32"], "at the top": ["2 Ta at 2.72", "4 Ta at 2.73"]}, "its moment at each image, μB": [2.4, 2.5, 2.6, 2.7, 2.9, 2.9, 2.8, 2.7, 2.7, 2.6, 2.7, 2.7, 2.8, 2.9, 2.9, 2.7, 2.6, 2.5, 2.4], "the whole defect's resistivity, µΩ·cm per at.%": {"by our script, with Ziman's formula, along the jump": {"at the start": 8.89, "at the middle image": 11.7}, "at the start, as a mean over directions": {"by that formula": 8.74, "by the program's own solver, in r²SCAN": 8.53}}}, "series": ["The electrons' wind on dissolved Fe in conductors for wiring", "The electrons' wind on atoms that jump 2.86 Å into a vacancy of Ta"], "structures, in r²SCAN": {"crystal": {"primitive vectors, Å": [[-1.6527, 1.6527, 1.6527], [1.6527, -1.6527, 1.6527], [1.6527, 1.6527, -1.6527]], "atoms, Å": ["Ta 0 0 0"], "supercell, in primitive vectors": [[4, 0, 0], [0, 4, 0], [0, 0, 4]]}, "the jump's two sites, Å": [[0.0, 0.0, 0.0], [1.6527, 1.6527, 1.6527]], "the atom and its nearest at the start, from its first site": ["Fe -0.012 -0.013 -0.011", "Ta 1.609 -1.607 -1.606", "Ta -1.609 -1.609 1.608", "Ta -1.607 1.608 -1.607", "Ta 1.602 -1.679 1.599", "Ta 1.601 1.598 -1.68", "Ta -1.682 1.6 1.599", "Ta -1.666 -1.665 -1.664", "Ta 0.114 0.116 3.211", "Ta 0.116 3.21 0.115", "Ta 3.216 0.116 0.113", "Ta -0.021 -3.329 -0.022", "Ta -0.021 -0.022 -3.329", "Ta -3.331 -0.023 -0.022", "Ta 0.075 3.223 3.224", "Ta 3.223 0.077 3.224", "Ta 3.227 3.225 0.073"], "the atom and its nearest at the top, from its first site": ["Fe 0.841 0.841 0.841", "Ta 0.07 3.336 0.071", "Ta 0.069 0.071 3.337", "Ta 3.339 0.071 0.07", "Ta 1.581 -1.68 1.579", "Ta 1.582 1.579 -1.681", "Ta -1.683 1.58 1.58", "Ta 3.187 0.096 3.188", "Ta 0.094 3.187 3.189", "Ta 3.192 3.192 0.09", "Ta -1.535 1.557 -1.536", "Ta 1.559 -1.535 -1.536", "Ta -1.54 -1.54 1.563", "Ta 3.258 3.257 3.256", "Ta -1.604 -1.604 -1.602", "Ta 1.662 5.043 1.661", "Ta 1.662 1.662 5.045", "Ta 5.044 1.664 1.663", "Ta -0.01 -3.391 -0.009", "Ta -3.392 -0.012 -0.011", "Ta -0.009 -0.01 -3.392"]}, "run_times": ["r²SCAN relaxation of the perfect crystal (1 atoms): 8 s on 8 vCPUs (AMD EPYC).", "r²SCAN relaxations and nudged elastic band in the DFT code (63 atoms): 13,237 s on 16 vCPUs (Intel Xeon).", "r²SCAN single points along a jump, with their models in local orbitals, in the DFT code (63 atoms): 5,483 s on 16 vCPUs (Intel Xeon).", "PBEsol stresses of the perfect crystal, for its volume, in the DFT code (1 atoms): 8 s on 8 vCPUs (AMD EPYC).", "PBEsol single points along a jump, with their models in local orbitals, in the DFT code (63 atoms): 6,416 s on 16 vCPUs (AMD EPYC 9755).", "RPBE stresses of the perfect crystal, for its volume, in the DFT code (1 atoms): 8 s on 8 vCPUs (AMD EPYC).", "RPBE single points along a jump, with their models in local orbitals, in the DFT code (63 atoms): 4,930 s on 16 vCPUs (Intel Xeon).", "r²SCAN residual resistivity in the DFT code (63 atoms): 1,211 s on 16 vCPUs (Intel Xeon Platinum 8375C)."]}